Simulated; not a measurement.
{"formula": "NaSr2AcTe4", "space_group": "P2/m", "property": "Bader charges", "method": {"name": "r²SCAN+rVV10, with Bader's analysis of the density", "program": "our DFT code", "known_error": "In our tests on over 100 crystals, our DFT code's and VASP's mean charges of an element differed by 0.01 e in the median, and by about 0.3 e at most, in perchlorates, where our DFT code's match a calculation with all the electrons."}, "notes": ["A Bader charge is not an oxidation state: in a salt it's usually smaller, and in an alloy it also counts how the atoms share the space.", "Our own script averages the atoms' charges, and gives any maximum of the density on a bond between two like atoms of a non-metal or metalloid to those atoms.", "The values leave out spin–orbit coupling.", "The remaining notes are on the crystal's structure and ground state.", "The gap in r²SCAN+rVV10 is typically 20 to 30% too narrow, by our tests.", "With spin–orbit coupling a gap in r²SCAN+rVV10 is usually too narrow, so it needn't be nearer the real one than the gap without."], "values": {"mean_charges_e": {"Na": 0.86, "Sr": 1.48, "Ac": 1.92, "Te": -1.44}, "mean_basin_volumes_Å3": {"Na": 10.6, "Sr": 20.6, "Ac": 27.4, "Te": 53.6}}, "structure": {"cell": {"a": 8.074, "b": 4.73, "c": 8.135, "beta": 109.02}, "sites": [["Na", "1a", 0, 0, 0], ["Sr", "1f", 0, 0.5, 0.5], ["Sr", "1g", 0.5, 0, 0.5], ["Ac", "1e", 0.5, 0.5, 0], ["Te", "2m", 0.248, 0, 0.7527], ["Te", "2n", 0.2507, 0.5, 0.2491]], "relaxed_in": "r²SCAN+rVV10", "starting_structure": "a calculated one from the Alexandria database"}, "ground_state": {"method": "r²SCAN+rVV10", "program": "our DFT code", "energy_above_hull_meV_per_atom": 19, "magnetic_order": "none"}, "repeats": [{"of": "Bader's analysis", "report": ["The program critic2 divided VASP's r²SCAN+rVV10 density of our DFT code's structure among the atoms by Bader's method.", "Bader charges, in e, as each element's mean: Na +0.86, Sr +1.48, Ac +1.91 and Te −1.43."]}], "run_times": {"this_property": ["Our DFT code, r²SCAN+rVV10 single point with Bader charges (8 atoms, 120 k-points): 52 s on 4 vCPUs (Intel Xeon)."]}}